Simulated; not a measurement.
{"material": "amorphous SiO₂/largely crystalline HfO₂ with an oxide layer of 75% Zr and 25% Sn", "family": "dipole layers between amorphous silica and largely crystalline hafnia", "design": {"dopant": "Zr", "codopant": "Sn", "share": 25}, "added_cations_1e14_per_cm2": {"Sn": 1.81, "Zr": 5.44}, "method": "Learned potentials made this structure. NEP89 quenched the two films, and PET-MAD relaxed them, and then, with every mass set to 25 u, melted the middle of the stack at 5000 K, held it at 3200 K for 4.5 ps, cooled it to 1400 K in 9 ps and then to 100 K, and relaxed it. r²SCAN at 500 eV (PAW, Γ point, dipole correction) then relaxed it for up to 12 steps, towards 0.12 eV/Å. Atoms tagged 0 stayed where the potentials put them, and those tagged 2 moved as one body. The undoped stacks' and crystalline oxides' values were calculated beforehand in the DFT code, with the same PAW files. A threshold shift is the vacuum step of a blank, which is the same stack with a layer of HfO₂, less this stack's.", "check_against_measurements": "This method missed its check: for six elements, differences between mean shifts were 0.32 V off, where 0.25 was allowed and predicting no change gives 0.44. That supports a large change's direction, and not its size. The other quantities are unchecked. No measured shift was compared for Sn. No measured shift was compared for Zr.", "limits": "There is no silicon channel, gate metal or fixed charge, and the layer was put at the interface by hand. The potentials have no explicit long-range electrostatics. PET-MAD's energies favour large dipoles more than r²SCAN's do, so it probably exaggerates differences between layers. The slab's free faces can set its gap. The melt's height is fixed by an assumed volume for each oxide, which the added thickness mostly repeats.", "note": "This is one small glass. Its step scatters from glass to glass by 0.6 to 1.2 V, depending on the layer, so only the mean of many is a prediction. A state's shares are as the DFT code divides it among the atoms, and another division would give other shares.", "zero_of_the_shifts": "The blank only adds HfO₂ to HfO₂, which should shift nothing, yet its vacuum step lies 0.26 ± 0.05 V from that of the stack with no layer, for an unknown cause. So the zero of these shifts is unsure by about that much, and those from the blank were mostly more negative than the measured ones. This layer's mean shift is negative from the blank and positive from the stack with no layer, so the calculation doesn't show which way it moves a threshold.", "threshold_shift_of_all_cells_V": {"mean": -0.15, "standard_error": 0.069, "cells": 124, "mean_from_the_stack_with_no_layer": 0.107}, "r2SCAN": {"vacuum_step_hafnia_less_silica_eV": -0.375, "slab_gap_eV": 3.246, "highest_filled_state_shares": {"O": 0.94, "Si": 0.0, "Hf": 0.06, "Zr": 0.0, "Sn": 0.0}, "lowest_empty_state_shares": {"O": 0.48, "Si": 0.02, "Hf": 0.11, "Zr": 0.13, "Sn": 0.26}, "threshold_shift_V": -1.252, "largest_force_left_eV_per_angstrom": 0.091, "dopants": {"Sn": {"effective_coordination_number": 5.29, "oxygen_bond_angstrom": 2.05, "share_of_its_oxygens_on_Si": 0.18, "share_of_its_oxygens_on_Hf": 0.73}, "Zr": {"effective_coordination_number": 5.23, "oxygen_bond_angstrom": 2.075, "share_of_its_oxygens_on_Si": 0.46, "share_of_its_oxygens_on_Hf": 0.42}}, "Si_O_Si_bridges": 39, "oxygens_on_one_Si": 17, "O_O_bonds": 0}, "structure_from_the_learned_potentials": {"cell_angstrom": [10.5, 10.5, 29.0], "elements": "O O O Si O Si Si Si O O O O O O Si O Si Si O O O O O O Si O Si O O Si Si Si O Si O O O Si Si O O O O O O O O Si O O O Si O Si O O O O O O Si O Si O Si O Si O Si O Si O O O O O O O Hf O O O O O O Hf Hf Hf O Hf O Hf O O Hf O O O O O O O O O O Hf O O Hf O O O O Hf O Hf Hf O O O O Hf O Hf O O Hf O O O Hf Hf O O Hf Hf Hf Hf O Hf Hf O O Hf Zr O O Zr O O O O O O O Sn Zr O Zr O Zr Zr O O O O O Sn", "tags": "101000111111111001111000110001010101111100111011101011100000001001110000112112112122122211111222121211211222112211112222212112211111212222212221111111111111111111111111", "positions_angstrom": [[6.033, 7.454, 11.362], [4.009, 0.845, 5.642], [8.718, 2.188, 13.11], [4.506, 9.771, 5.757], [3.148, 3.468, 6.109], [2.521, 4.906, 6.705], [3.647, 5.06, 9.624], [9.282, 2.948, 9.131], [6.071, 8.692, 13.804], [6.741, 5.497, 17.643], [6.757, 3.561, 15.438], [6.054, 0.425, 14.996], [10.48, 6.324, 10.806], [8.43, 9.953, 14.142], [8.009, 8.14, 17.459], [4.399, 2.02, 8.002], [7.486, 9.611, 5.948], [3.866, 1.917, 9.567], [0.378, 0.354, 15.981], [2.422, 1.297, 10.058], [6.639, 0.238, 12.247], [7.993, 0.663, 5.807], [10.472, 0.589, 6.191], [8.596, 8.468, 5.534], [5.494, 10.441, 11.118], [7.812, 6.291, 10.08], [9.773, 7.464, 6.09], [3.448, 8.718, 5.045], [9.188, 4.302, 8.219], [1.606, 2.655, 10.51], [3.411, 1.947, 6.704], [9.024, 7.099, 10.89], [0.634, 7.739, 5.2], [8.174, 3.33, 12.055], [2.069, 1.305, 7.362], [1.32, 3.154, 11.952], [4.408, 6.738, 13.155], [6.851, 10.152, 13.764], [1.467, 7.016, 10.768], [8.359, 2.9, 10.458], [2.666, 6.396, 5.997], [0.243, 10.16, 8.587], [9.307, 8.472, 10.025], [3.238, 3.459, 9.995], [6.66, 3.81, 12.421], [9.349, 5.873, 6.017], [5.943, 9.815, 9.698], [5.14, 8.045, 12.576], [1.424, 8.048, 9.528], [8.902, 1.745, 8.085], [4.934, 1.402, 10.634], [9.834, 4.478, 6.73], [5.199, 5.299, 9.998], [3.205, 4.248, 15.086], [0.379, 2.841, 9.505], [1.863, 9.152, 6.886], [10.144, 7.732, 7.666], [6.03, 9.548, 5.175], [9.42, 3.087, 5.925], [0.948, 4.583, 6.879], [9.185, 1.55, 6.485], [3.348, 5.159, 8.063], [6.214, 6.602, 10.012], [7.209, 9.273, 7.511], [2.166, 7.961, 5.771], [4.51, 5.124, 15.269], [0.009, 8.612, 8.963], [3.398, 8.435, 14.981], [1.078, 0.036, 7.247], [4.611, 9.432, 7.354], [5.838, 8.989, 8.309], [5.655, 7.423, 8.697], [4.376, 5.867, 19.003], [0.222, 6.328, 13.708], [1.612, 4.311, 23.902], [5.581, 0.1, 17.621], [3.448, 2.719, 14.695], [4.051, 0.802, 23.952], [9.493, 1.221, 14.697], [8.57, 9.625, 17.762], [1.647, 2.565, 21.945], [0.799, 9.514, 18.023], [1.611, 0.811, 23.899], [6.864, 7.806, 23.903], [0.5, 0.7, 20.299], [5.488, 4.306, 22.429], [0.24, 4.308, 22.427], [8.157, 6.054, 23.527], [0.201, 4.316, 20.355], [7.618, 2.948, 19.99], [0.641, 8.742, 14.485], [9.759, 6.09, 19.631], [6.528, 2.655, 18.374], [4.053, 4.304, 23.953], [5.488, 0.804, 22.43], [9.301, 0.807, 23.955], [1.256, 6.042, 18.678], [1.649, 9.556, 21.945], [3.065, 0.155, 15.992], [9.304, 4.306, 23.952], [3.123, 0.346, 19.533], [3.744, 8.777, 17.668], [9.62, 2.559, 22.137], [8.114, 4.841, 20.005], [7.463, 6.018, 14.546], [8.155, 9.554, 23.528], [9.625, 9.559, 22.139], [4.372, 2.554, 22.139], [4.73, 9.575, 19.312], [2.232, 4.117, 16.42], [6.898, 6.057, 21.943], [9.623, 6.057, 22.133], [2.849, 3.531, 19.688], [4.515, 2.449, 19.278], [5.693, 7.928, 20.191], [4.926, 9.256, 16.165], [8.154, 2.556, 23.529], [4.373, 9.553, 22.137], [6.9, 9.551, 21.946], [6.863, 4.308, 23.899], [1.613, 7.805, 23.896], [9.814, 0.64, 17.833], [1.649, 6.053, 21.94], [1.734, 9.128, 16.223], [9.559, 5.135, 17.822], [4.374, 6.054, 22.136], [0.237, 0.81, 22.429], [3.04, 8.081, 20.092], [8.17, 7.276, 18.878], [5.648, 4.042, 20.3], [1.598, 9.471, 19.852], [1.075, 2.609, 19.781], [9.305, 7.804, 23.949], [5.511, 0.91, 20.264], [0.24, 7.805, 22.424], [5.492, 7.804, 22.429], [2.904, 6.053, 23.525], [2.903, 2.556, 23.528], [4.053, 7.803, 23.953], [6.314, 6.044, 19.507], [2.905, 9.553, 23.527], [6.897, 2.555, 21.946], [6.86, 0.805, 23.899], [2.77, 6.115, 19.946], [8.036, 5.054, 16.307], [6.502, 8.208, 16.844], [4.475, 9.394, 11.871], [5.985, 4.96, 13.94], [0.23, 7.792, 20.341], [8.661, 7.588, 12.371], [2.276, 5.0, 13.957], [9.197, 4.548, 12.341], [9.955, 4.587, 15.411], [1.026, 2.067, 17.852], [1.928, 7.758, 12.092], [0.751, 5.41, 16.798], [2.252, 7.122, 13.948], [8.908, 7.354, 16.282], [2.145, 1.882, 16.079], [0.643, 2.418, 14.575], [0.29, 4.216, 13.489], [9.417, 7.704, 14.216], [9.177, 2.05, 19.172], [4.223, 2.354, 17.283], [8.504, 1.565, 16.368], [2.583, 5.866, 10.478], [1.605, 7.002, 16.065], [6.152, 1.869, 16.556]]}, "structure_after_r2SCAN": {"cell_angstrom": [10.5, 10.5, 29.0], "elements": "O O O Si O Si Si Si O O O O O O Si O Si Si O O O O O O Si O Si O O Si Si Si O Si O O O Si Si O O O O O O O O Si O O O Si O Si O O O O O O Si O Si O Si O Si O Si O Si O O O O O O O Hf O O O O O O Hf Hf Hf O Hf O Hf O O Hf O O O O O O O O O O Hf O O Hf O O O O Hf O Hf Hf O O O O Hf O Hf O O Hf O O O Hf Hf O O Hf Hf Hf Hf O Hf Hf O O Hf Zr O O Zr O O O O O O O Sn Zr O Zr O Zr Zr O O O O O Sn", "tags": "101000111111111001111000110001010101111100111011101011100000001001110000112112112122122211111222121211211222112211112222212112211111212222212221111111111111111111111111", "positions_angstrom": [[5.933, 7.466, 11.348], [4.009, 0.845, 5.642], [8.877, 1.911, 13.069], [4.506, 9.771, 5.757], [3.148, 3.468, 6.109], [2.521, 4.906, 6.705], [3.574, 5.051, 9.641], [9.342, 2.931, 9.106], [5.897, 8.568, 13.751], [6.772, 5.204, 17.619], [6.886, 3.242, 15.523], [6.035, 0.239, 14.989], [10.352, 6.205, 10.642], [8.357, 9.704, 14.131], [7.974, 7.945, 17.444], [4.399, 2.02, 8.002], [7.486, 9.611, 5.948], [3.901, 1.911, 9.567], [0.434, 0.146, 16.007], [2.475, 1.239, 10.016], [6.637, 0.123, 12.253], [7.993, 0.663, 5.807], [10.472, 0.589, 6.191], [8.596, 8.468, 5.534], [5.493, 10.451, 11.102], [7.716, 6.249, 10.053], [9.773, 7.464, 6.09], [3.448, 8.718, 5.045], [9.188, 4.302, 8.219], [1.627, 2.573, 10.471], [3.411, 1.947, 6.704], [8.948, 7.04, 10.82], [0.634, 7.739, 5.2], [8.284, 3.042, 12.03], [2.069, 1.305, 7.362], [1.306, 2.962, 11.935], [3.943, 6.894, 12.84], [6.794, 9.964, 13.749], [1.315, 6.944, 10.725], [8.462, 2.727, 10.428], [2.666, 6.396, 5.997], [0.243, 10.16, 8.587], [9.258, 8.447, 10.006], [3.217, 3.433, 9.99], [6.733, 3.369, 12.367], [9.349, 5.873, 6.017], [5.943, 9.832, 9.679], [4.929, 8.057, 12.474], [1.379, 7.998, 9.5], [8.902, 1.745, 8.085], [4.989, 1.438, 10.629], [9.834, 4.478, 6.73], [5.117, 5.298, 10.027], [3.266, 4.131, 14.919], [0.45, 2.835, 9.423], [1.863, 9.152, 6.886], [10.144, 7.732, 7.666], [6.03, 9.548, 5.175], [9.42, 3.087, 5.925], [0.948, 4.583, 6.879], [9.185, 1.55, 6.485], [3.348, 5.159, 8.063], [6.135, 6.593, 10.025], [7.209, 9.273, 7.511], [2.166, 7.961, 5.771], [4.582, 5.033, 14.922], [-0.02, 8.614, 8.967], [3.31, 8.277, 14.946], [1.078, 0.036, 7.247], [4.611, 9.432, 7.354], [5.838, 8.989, 8.309], [5.655, 7.423, 8.697], [4.406, 5.64, 18.931], [0.123, 6.101, 13.695], [1.57, 4.077, 23.845], [5.588, -0.174, 17.597], [3.543, 2.589, 14.598], [4.008, 0.568, 23.895], [9.587, 0.894, 14.672], [8.568, 9.42, 17.74], [1.605, 2.331, 21.888], [0.776, 9.256, 18.001], [1.568, 0.577, 23.842], [6.821, 7.572, 23.846], [0.455, 0.455, 20.198], [5.446, 4.072, 22.372], [0.198, 4.074, 22.37], [8.114, 5.82, 23.47], [0.199, 4.087, 20.302], [7.717, 2.748, 19.986], [0.517, 8.562, 14.507], [9.779, 5.88, 19.605], [6.624, 2.355, 18.409], [4.011, 4.07, 23.896], [5.446, 0.57, 22.373], [9.259, 0.573, 23.898], [1.316, 5.818, 18.658], [1.607, 9.322, 21.888], [3.1, -0.025, 15.98], [9.262, 4.072, 23.895], [3.076, 0.072, 19.467], [3.703, 8.541, 17.618], [9.577, 2.325, 22.08], [8.132, 4.641, 19.98], [7.585, 5.662, 14.483], [8.112, 9.32, 23.471], [9.582, 9.325, 22.082], [4.329, 2.32, 22.082], [4.706, 9.343, 19.278], [2.406, 3.993, 16.337], [6.856, 5.823, 21.886], [9.58, 5.823, 22.076], [2.868, 3.32, 19.659], [4.559, 2.274, 19.248], [5.678, 7.693, 20.143], [4.869, 9.024, 16.109], [8.111, 2.322, 23.472], [4.331, 9.319, 22.08], [6.857, 9.317, 21.889], [6.821, 4.074, 23.842], [1.57, 7.571, 23.839], [9.882, 0.397, 17.837], [1.607, 5.819, 21.883], [1.725, 8.933, 16.204], [9.642, 4.964, 17.805], [4.331, 5.82, 22.079], [0.195, 0.576, 22.372], [3.038, 7.823, 20.074], [8.151, 7.063, 18.845], [5.668, 3.823, 20.243], [1.599, 9.213, 19.817], [1.078, 2.385, 19.726], [9.262, 7.57, 23.892], [5.43, 0.669, 20.222], [0.198, 7.571, 22.367], [5.449, 7.57, 22.372], [2.862, 5.819, 23.468], [2.861, 2.322, 23.471], [4.011, 7.569, 23.896], [6.327, 5.828, 19.465], [2.862, 9.319, 23.47], [6.854, 2.321, 21.89], [6.818, 0.571, 23.842], [2.831, 5.852, 19.926], [8.153, 4.908, 16.349], [6.469, 7.988, 16.827], [4.387, 9.468, 11.791], [6.224, 4.37, 14.023], [0.2, 7.575, 20.292], [8.595, 7.452, 12.319], [2.233, 4.851, 13.875], [9.21, 4.315, 12.357], [10.059, 4.32, 15.457], [1.111, 1.897, 17.788], [1.524, 7.738, 12.071], [0.866, 5.185, 16.788], [2.114, 7.013, 13.848], [8.837, 7.118, 16.266], [2.268, 1.731, 16.035], [0.713, 2.166, 14.568], [0.298, 3.974, 13.514], [9.329, 7.469, 14.176], [9.267, 1.919, 19.092], [4.334, 2.158, 17.248], [8.547, 1.266, 16.31], [2.466, 5.812, 10.474], [1.58, 6.819, 16.023], [6.268, 1.541, 16.62]]}, "run_times": ["melt and quench of 2 cells with the learned potential PET-MAD, 64 runs (168 atoms): 4,384 to 7,392 s each on 4 vCPUs (AMD EPYC).", "r²SCAN relaxation, 128 runs (168 atoms): 112 to 1,447 s each on 16 vCPUs (AMD EPYC, Intel Xeon).", "HSE06 single point, 4 runs (168 atoms): 461 to 690 s each on 16 vCPUs (AMD EPYC, Intel Xeon)."]}